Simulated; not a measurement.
{"formula": "LaTe", "space_group": "Fm-3m", "property": "relaxed structure and ground state", "method": {"name": "revPBE", "program": "dft", "in_general": "The crystal is relaxed with density functional theory in a plane-wave PAW code, using revPBE, a GGA functional, with spin. DFT starts from a learned potential's guess (PET-MAD or PET-OMat) where that lies near the starting structure, and from the starting structure too where the guess goes far. A few collinear magnetic orders are tried wherever a moment survives, and the relaxation keeps the starting symmetry unless such an order lowers it. All this is at 0 K, for perfectly ordered crystals, without zero-point energy, spin–orbit coupling, a Hubbard U or long-range dispersion forces."}, "structure": {"cell": {"a": 6.529}, "sites": [["La", "4a", 0, 0, 0], ["Te", "4b", 0.5, 0.5, 0.5]], "relaxed_in": "revPBE", "starting_structure": "a measured one from the Crystallography Open Database", "before_relaxation": {"space_group": "Fm-3m", "cell": {"a": 6.436}, "sites": [["La", "4a", 0, 0, 0], ["Te", "4b", 0.5, 0.5, 0.5]]}}, "values": {"volume_Å3_per_atom": 34.79, "density_g_per_cm3": 6.36, "formation_energy_eV_per_atom": -1.578, "band_gap_eV": 0.0, "magnetic_order": "none"}, "measured": ["Measured at an unlisted temperature: a = 6.436 Å (Ramsey et al., Inorganic Chemistry 4, 1154, 1965; COD 4344351). The relaxed volume is 4.4% larger."], "notes_on_the_results": {"notes": ["Relaxed LaTe: space group Fm-3m, 2 atoms in the primitive cell, 34.79 Å³ per atom, 6.36 g/cm³", "Neighbours: La has 6 Te at 3.26 Å [LaTe₆ octahedron]. Te has 6 La at 3.26 Å.", "Formation energy: −1.578 eV per atom, from double hcp La (space group P6_3/mmc) and trigonal Te (space group P3_121).", "Magnetism: no moments. No lower state came from starting with parallel or opposed spins. The first, coarse run had moments, which died in the relaxation.", "Band gap (revPBE): none, so it is a metal. The density of states at the Fermi level, averaged over about 0.1 eV, is 0.80 per eV per atom."]}, "run_times": {"this_calculation": ["revPBE single point, 8 runs: from 3 s (2 atoms, 9×9×9 k-mesh, light settings) to 7 s (4 atoms, 512 k-points, spin-polarised, light settings) on 4 vCPUs (Intel Xeon), summing to 37 s.", "revPBE relaxation, 3 runs (2 atoms): from 5 s (15×15×15 k-mesh, 2 steps) to 9 s (11×11×11 k-mesh, spin-polarised, 4 steps) on 4 vCPUs (Intel Xeon), summing to 22 s.", "revPBE single point with band energies (2 atoms, 9×9×9 k-mesh, bands at 108 k-points): 3 s on 4 vCPUs (Intel Xeon).", "Together these used 4.1 vCPU-minutes."]}}